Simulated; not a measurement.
{"formula": "Mn(C4H4N2)2(SeCN)2", "space_group": "C2/m", "property": "a calculation that gave no result", "of": {"calculation": "the peeling of one layer"}, "method": {"name": "the peeling of one layer, for the crystal as relaxed in r²SCAN+rVV10", "program": "The DFT code for the ground state"}, "notes": ["Those differ slightly, which adds to the error of any difference between the runs, and can by itself fail a check.", "The remaining notes are on the crystal's structure and ground state.", "Without a U, the gap in r²SCAN+rVV10 of a compound with moments on an open d shell can be several times too narrow.", "r²SCAN+rVV10 can choose the wrong magnetic order, or give one to a crystal that really has none."], "structure": {"cell": {"a": 10.308, "b": 10.465, "c": 6.937, "beta": 116.27}, "sites": [["Mn", "2a", 0, 0, 0], ["C", "4i", 0.2017, 0, 0.5041], ["C", "8j", 0.1186, 0.2329, 0.839], ["C", "8j", 0.2113, 0.3257, 0.829], ["N", "4i", 0.0956, 0, 0.3402], ["N", "8j", 0.157, 0.1568, 0.01], ["H", "8j", 0.0119, 0.2187, 0.7079], ["H", "8j", 0.1785, 0.3861, 0.6883], ["Se", "4i", 0.3677, 0, 0.7403]], "relaxed_in": "r²SCAN+rVV10", "starting_structure": "a measured one from the Crystallography Open Database"}, "ground_state": {"method": "r²SCAN+rVV10", "program": "dft", "energy_above_hull_meV_per_atom": 265, "magnetic_order": "antiferromagnetic"}, "notes_on_the_results": {"notes": ["One of the crystal's layers was to be taken out into vacuum, but its magnetic electrons settled in another state than they have in the crystal, so the two energies can't be compared.", "The remaining notes are on the crystal's structure and ground state.", "Its volume ends 5% smaller than in the measured structure from which it began. The calculation leaves out thermal and zero-point expansion."]}, "run_times": {"this_calculation": ["r²SCAN+rVV10 single point, 2 runs (54 atoms, spin-polarised): 24 s (9 k-points, cell with vacuum) and 25 s (45 k-points) on 16 vCPUs (AMD EPYC).", "r²SCAN+rVV10 single point (54 atoms, 9 k-points, spin-polarised, cell with vacuum): 5.5 min on 16 vCPUs (AMD EPYC).", "Together these used 1.7 vCPU-hours."]}}